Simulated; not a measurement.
{"property": "migration barrier of a dopant or an impurity", "host": "ZnO", "host_structure": "wurtzite", "guest": "Hf", "defect": "interstitial Hf", "charge": 4, "unpaired_electrons": 0, "choice_of_charge": "A rough first look in r²SCAN tried the charges +4, +3 and +2, and set aside +3 and +2, for which it had no lowest form that held its carriers. This one was taken as the only one left. It needn't be the stable one at a given Fermi level.", "definition": "The highest point of the lowest path that was found on which the guest can travel without end in at least one direction, counted from the defect's lowest form (a form is a relaxed local minimum), at a fixed charge and spin. As for diffusion in equilibrium, the path needn't pass through that form, though a guest that starts there has to get out of it first. The guest may take a host atom's site while that atom stays beside it (within 3.3 Å for the lowest form, unless the path has a lower one, and about 4.7 Å on the way, or 0.3 Å more in the larger cell). It leaves out the energy to form the defect, and any trapping at others.", "method": "Plane-wave PAW DFT in our DFT code, on the host's r²SCAN lattice, with the supercell fixed and all atoms free. Forms were relaxed from many starts and joined by climbing-image elastic bands, in r²SCAN at 420 eV, in 96 sites with one mean-value k-point. The search then went on from its low forms and hops in 300 sites with one mean-value k-point. In all it took 151 relaxations and 129 bands in r²SCAN. r²SCAN's barrier is from single points on the deciding structures, at 520 eV with 2×2×2 k-points. HSE06's adds to each of those the change from r²SCAN to HSE06 in the 96-site cell, where both relaxed the forms and the bands. HSE06 had no search of its own. The barrier has no spin polarisation. Single points at 420 eV, with the searches' k-points, then tested the lowest form and the highest saddle against r²SCAN's triplet and, if that lay under 2.5 eV above, against a start with opposite spins. Warnings about magnetism can come from those. A charged cell has a uniform background, and no correction, which would nearly cancel in a barrier. There is no zero-point, thermal, spin–orbit or added dispersion term.", "known_errors": "Against measured barriers of interstitials, r²SCAN missed 13 in covalent semiconductors, mostly silicon, by 0.11 eV on average (at worst 0.75 too low); 5 of H, Li and He in TiO₂, SnO₂ and In₂O₃ by 0.42 eV on average (at worst 1.15 too low); and 10 loosely measured ones, most in nitrides, by 0.43 eV on average (at worst 1.15 too low). HSE06 did about as well. None was of a halogen or in HfO₂, ZrO₂ or Al₂O₃, and a measured barrier can include trapping or be along a harder direction. The search can miss a lower form or path. A second one, with other random starts and twice the effort, moved 3 of 97 barriers by over 0.1 eV. VASP, on the same structures, came within 0.02 eV of 18 r²SCAN barriers of closed-shell defects in hosts with a gap, on average, and 0.11 at worst.", "migration_barrier_eV": {"r2SCAN": 1.87, "HSE06": 1.94}, "r2SCAN_barrier_is_for_travel": "within the (0 0 1) plane", "directions": {"about": "These are r²SCAN's as relaxed, and those by extent count from form A. Directions and planes are in the conventional cell, and stand for their equivalents, which together may span more dimensions than one path does. All but the lowest had a lighter search, and so are upper bounds.", "r2SCAN_barriers_by_extent_of_travel_eV": {"within the (0 0 1) plane": 1.87, "in all three dimensions": 2.24}, "if_it_never_rests_on_a_host_site": {"r2SCAN_barrier_eV": 1.24, "from_a_form_whose_r2SCAN_energy_is_eV": 1.0, "which_is": "Hf between the sites. Nearest to the guest are 6 O at 2.04 to 2.18 Å."}}, "path": {"about": "Structures and energies here are r²SCAN's as relaxed, before the final single points, and energies count from form A. A letter stands for all of a form's copies by symmetry, and a hop may be taken either way. Up to five of the lowest forms are listed, with those on the path. Other atoms than those named may lie well off their sites.", "forms": {"A": {"r2SCAN_energy_eV": 0.0, "is": "Hf on a site of Zn, with a displaced Zn atom 3.7 Å from it. Nearest to the guest are 5 O at 1.99 to 2.25 Å."}, "B": {"r2SCAN_energy_eV": 0.37, "is": "Hf on a site of Zn, with a displaced Zn atom 4.8 Å from it. Nearest to the guest are 4 O at 1.96 to 1.97 Å."}, "C": {"r2SCAN_energy_eV": 0.82, "is": "Hf on a site of Zn, with a displaced Zn atom 3.2 Å from it. Nearest to the guest are 4 O at 1.96 to 1.98 Å."}, "D": {"r2SCAN_energy_eV": 0.84, "is": "Hf on a site of Zn, with a displaced Zn atom 2.9 Å from it. Nearest to the guest are 4 O at 1.97 to 1.99 Å."}, "E": {"r2SCAN_energy_eV": 1.0, "is": "Hf between the sites. Nearest to the guest are 6 O at 2.04 to 2.18 Å."}, "F": {"r2SCAN_energy_eV": 1.04, "is": "Hf 0.5 Å from a site of Zn, with a displaced Zn atom 3.0 Å from it. Nearest to the guest are 4 O at 1.97 to 2.04 Å and 1 O at 2.25 Å."}, "G": {"r2SCAN_energy_eV": 1.13, "is": "Hf 0.5 Å from a site of Zn, with a displaced Zn atom 2.8 Å from it. Nearest to the guest are 5 O at 1.95 to 2.16 Å."}}, "hops": [{"hop": 1, "between": ["C", "B"], "largest_moves": "Zn by 1.9 Å, Zn by 1.6 Å and Zn by 1.1 Å", "r2SCAN_energies_along_it_eV": [0.82, 0.9, 0.96, 0.89, 0.69, 0.5, 0.37]}, {"hop": 2, "between": ["A", "B"], "largest_moves": "Zn by 1.8 Å and Zn by 1.5 Å", "r2SCAN_energies_along_it_eV": [0.0, 0.34, 0.63, 0.55, 0.49, 0.47, 0.37]}, {"hop": 3, "between": ["E", "A"], "largest_moves": "Zn by 3.5 Å, Hf by 2.2 Å, Zn by 1.3 Å and Zn by 1.1 Å", "r2SCAN_energies_along_it_eV": [1.0, 1.51, 1.87, 1.32, 0.85, 0.64, 0.0], "is_the_highest": true}], "a_sequence_of_hops_that_repeats": [1, 2, 3, 3, 2, 1], "at_the_highest_saddle": "Nearest to the guest are 4 O at 1.95 to 2.15 Å."}, "r2SCAN_as_relaxed_by_sites_in_the_supercell_eV": {"96": 1.67, "300": 1.87, "96, for the larger cell's form and saddle": 1.7}, "structures": {"about": "The cells are the host's r²SCAN ones. The atoms are those within 4.5 Å of the guest, in Å from it, as r²SCAN relaxed them. The saddle needn't lie beside the lowest form.", "space_group": "P6_3mc (186)", "conventional_cell_ang": [[3.235, 0.0, 0.0], [-1.618, 2.802, 0.0], [0.0, 0.0, 5.211]], "supercell_ang": [[0.0, 0.0, -15.634], [8.088, -14.008, 0.0], [-8.088, -14.008, 0.0]], "lowest_form": ["Hf 0.00 0.00 0.00", "O 1.71 0.96 -0.29", "O 0.02 -1.96 -0.29", "O -1.72 0.99 -0.11", "O 0.02 -0.01 2.06", "O 0.03 -0.02 -2.25", "Zn 0.04 -2.02 -2.37", "Zn 1.77 0.98 -2.37", "Zn 1.70 2.90 0.32", "Zn -1.66 -2.92 0.33", "Zn 3.39 -0.04 0.30", "Zn 1.73 -2.91 0.30", "Zn -1.55 3.00 0.49", "Zn -3.37 -0.15 0.49", "Zn 0.03 -1.90 2.89", "Zn 1.66 0.92 2.89", "Zn -1.58 0.91 2.95", "Zn -1.30 0.75 -3.33", "Zn -2.88 1.66 -1.52", "O 0.03 3.71 -0.35", "O -3.20 -1.88 -0.35", "O 3.25 -1.87 -0.37", "O -1.60 -2.80 2.27", "O 1.63 2.78 2.27", "O 1.64 -2.81 2.25", "O 3.26 -0.02 2.25", "O -3.21 -0.02 2.38", "O -1.59 2.79 2.38", "O -3.19 0.11 -2.92", "O -1.69 2.71 -2.92", "O -1.62 -2.77 -2.97", "O 1.59 2.79 -2.97", "Zn -3.23 -1.84 -2.32", "Zn -0.02 3.72 -2.32", "O 3.27 -0.02 -2.99", "O 1.65 -2.82 -2.99", "Zn 3.28 -1.89 -2.36"], "highest_saddle": ["Hf 0.00 0.00 0.00", "O 0.94 0.43 1.65", "O -0.81 1.36 -1.19", "O 0.83 -1.53 -0.98", "O -1.80 0.28 1.14", "O -0.60 -2.25 1.33", "O 2.26 1.11 -1.15", "Zn -2.67 0.47 -0.65", "Zn -0.85 -2.67 -0.61", "Zn -0.76 1.54 2.32", "O -2.26 -1.40 -1.16", "Zn 0.99 -1.56 2.33", "Zn 2.13 -0.67 -2.16", "Zn -2.30 -1.45 2.07", "Zn -0.78 3.29 -0.54", "Zn -0.74 1.36 -3.20", "O -0.73 3.24 1.43", "Zn 2.55 -2.59 -0.33", "Zn 2.59 1.42 2.19", "O 0.92 0.35 -3.70", "O 2.55 -2.40 1.57", "Zn 2.41 3.11 -0.55", "Zn 4.06 0.47 -0.45", "Zn -2.42 -1.45 -3.17", "O 2.48 3.20 1.42", "O 3.92 -1.41 -1.23", "Zn 2.51 1.56 -3.20", "Zn 0.67 -1.58 -4.02", "O 0.86 4.13 -1.17", "O 4.11 0.42 1.49", "O -2.37 0.43 -3.74", "O -0.73 1.38 4.19"]}, "warnings_in_any_run_including_those_set_aside": {"cutoff_below_recommended": "The cutoff of 420 eV is below the recommended 500 eV.", "lost_moment": "An atom or the cell lost its initial magnetic moment.", "changed_orbitals": "An atom's p, d or f electrons moved to other orbitals or atoms between two SCF runs.", "barrier_in_doubt": "The path is highest at an end point, so it has no barrier, to the accuracy of force_tolerance.", "neb_end_point": "The first end point is at least 0.481 eV higher than another geometry on the same side of the energy maximum, so the barrier from this end point is underestimated.", "no_starting_moments": "The calculation may have missed a lower-energy magnetic state."}, "run_times": ["a first look at one charge, with several r²SCAN relaxations side by side, in our DFT code (97 atoms): 343 s on 16 vCPUs (AMD EPYC).", "a stretch of the search, which is many r²SCAN relaxations and elastic bands, in our DFT code, 9 runs (97 to 301 atoms): 1,168 to 7,815 s each on 16 vCPUs (AMD EPYC).", "r²SCAN single point, in our DFT code, 2 runs (97 atoms): 22 to 24 s each on 16 vCPUs (AMD EPYC).", "r²SCAN single point, at the higher cutoff and on the finer mesh, in our DFT code, 4 runs (301 atoms): 391 to 525 s each on 16 vCPUs (AMD EPYC).", "relaxations in r²SCAN and then in HSE06, in our DFT code (97 atoms): 109 s on 16 vCPUs (AMD EPYC).", "elastic bands in r²SCAN and then in HSE06, with their ends' relaxations, in our DFT code, 3 runs (97 atoms): 647 to 775 s each on 16 vCPUs (AMD EPYC).", "HSE06 single point, in our DFT code (97 atoms): 80 s on 16 vCPUs (AMD EPYC).", "r²SCAN single points that test a closed shell against spin-polarised states, in our DFT code (301 atoms): 767 s on 16 vCPUs (AMD EPYC).", "r²SCAN and HSE06 single points that test a closed shell against spin-polarised states, in our DFT code, 2 runs (97 atoms): 453 to 514 s each on 16 vCPUs (AMD EPYC)."]}